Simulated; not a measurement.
{"formula": "Th2H2TeSe2", "space_group": "R-3m", "property": "band gap", "method": {"name": "HSE06, without phonons or spin–orbit coupling, but for the values that name the coupling", "program": "dft", "known_error": "In our tests on 150 semiconductors to which it gave 1 to 4 eV, HSE06 missed the measured gap by 0.3 eV on average, and was up to about 1 eV too narrow in ionic ones."}, "notes": ["HSE06's band edges were sought on its k-mesh, at points where the ground state's bands lie at or near their edges, and where its own levels pointed to a narrower gap. So a place that symmetry doesn't fix is usually taken from those bands, and is only rough.", "The change that spin–orbit coupling makes to the gap is from HSE06 made self-consistent with it.", "In our tests on 16 gaps under 4 eV, HSE06 with the coupling was 0.2 eV narrower than measured on average, and it can be 1 eV narrower in an ionic crystal.", "Coordinates of k are in the reciprocal axes of the conventional cell."], "values": {"band_gap_eV": 3.04, "gap_type": "indirect", "valence_top_at": "near k = (0.18, 0.18, 1.34)", "conduction_bottom_at": "Γ", "least_direct_gap_eV": 3.19, "least_direct_gap_at": "near k = (0.06, 0.06, 0)", "band_gap_with_spin_orbit_eV": 2.96, "least_direct_gap_with_spin_orbit_eV": 3.07}, "structure": {"cell": {"a": 4.111, "c": 33.171}, "sites": [["Th", "6c", 0, 0, 0.2638], ["H", "6c", 0, 0, 0.3964], ["Te", "3a", 0, 0, 0], ["Se", "6c", 0, 0, 0.1196]], "relaxed_in": "r²SCAN+rVV10", "starting_structure": "a calculated one from the Alexandria database"}, "ground_state": {"method": "r²SCAN+rVV10", "program": "dft", "energy_above_hull_meV_per_atom": 32, "band_gap_eV": 2.5, "band_gap_with_spin_orbit_eV": 2.47, "magnetic_order": "none"}, "run_times": {"this_property": ["HSE06 single point with band energies, 2 runs (7 atoms): 6 s (25 k-points, bands at 2 k-points) and 14 s (100 k-points, bands at 6 k-points) on 16 vCPUs (AMD EPYC).", "HSE06+SOC single point with band energies (7 atoms, 25 k-points, bands at 2 k-points): 39 s on 16 vCPUs (AMD EPYC).", "Together these used 16 vCPU-minutes."]}}